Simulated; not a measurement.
{"formula": "Ag3GeF7", "space_group": "Cm", "property": "elastic stiffness", "method": {"name": "r²SCAN, from the stresses under strains of about 1% with the atoms relaxed, at 0 K", "program": "dft", "known_error": "In our tests of r²SCAN on semiconductors and insulators without moments, the bulk modulus was typically 6% from the measured one (167 crystals), and the shear modulus 4%, mostly too high (57)."}, "notes": ["The constants are the independent ones, in Voigt's notation, with x along a and y in the plane of a and b.", "The first three moduli are a polycrystal's, as Hill's means of Reuss's and Voigt's bounds, and they give the sound speeds and the Debye temperature. The hydrostatic bulk modulus is a single crystal's, in the limit of zero pressure. The minimum conductivity is Cahill's estimate of what vibrations alone would carry in the same solid fully disordered, at high temperature, and isn't the crystal's.", "An elastically stable crystal can still have unstable vibrations.", "The remaining notes are on the crystal's structure and ground state.", "r²SCAN puts Cu's and Ag's filled d levels too high, so such a compound's gap is typically 1 to 2 eV too narrow, and can close."], "caution": "Some of these results are doubtful; see the notes after them.", "values": {"bulk_modulus_GPa": 45.5, "shear_modulus_GPa": 8.1, "young_modulus_GPa": 22.8, "poisson_ratio": 0.42, "elastically_stable": true, "elastic_constants_GPa": {"C11": 46.1, "C12": 38.6, "C13": 42.1, "C22": 67.9, "C23": 52.7, "C33": 69.3, "C44": 7.5, "C55": 17.3, "C66": 12.9, "C15": 8.5, "C25": -9.2, "C35": -7.9, "C46": -4.6}, "density_g_per_cm3": 5.73, "hydrostatic_bulk_modulus_GPa": 40.9, "bulk_modulus_bounds_GPa": [40.9, 50.0], "shear_modulus_bounds_GPa": [5.2, 10.9], "universal_anisotropy_index": 5.6, "bulk_over_shear_modulus": 5.65, "young_moduli_along_x_y_z_GPa": [6.6, 18.6, 15.2], "linear_compressibilities_along_x_y_z_per_TPa": [31.9, -1.13, -6.25], "longitudinal_sound_speed_km_per_s": 3.13, "transverse_sound_speed_km_per_s": 1.19, "mean_sound_speed_km_per_s": 1.34, "debye_temperature_K": 166, "minimum_lattice_thermal_conductivity_W_per_m_K": 0.53}, "structure": {"cell": {"a": 7.933, "b": 7.545, "c": 5.74, "beta": 116.8}, "sites": [["Ag", "2a", 0, 0, 0], ["Ag", "4b", 0.0199, 0.2334, 0.4023], ["Ge", "2a", 0.5078, 0, 0.9138], ["F", "2a", -0.0115, 0, 0.6073], ["F", "2a", 0.3855, 0, 0.1173], ["F", "2a", 0.6434, 0, 0.7306], ["F", "4b", 0.1632, 0.3291, 0.1262], ["F", "4b", 0.359, 0.1709, 0.7092]], "relaxed_in": "r²SCAN", "starting_structure": "a calculated one from the Alexandria database"}, "ground_state": {"method": "r²SCAN", "program": "dft", "energy_above_hull_meV_per_atom": 26, "magnetic_order": "none"}, "notes_on_the_results": {"notes": ["The crystal is so anisotropic that its polycrystal's shear modulus, and what follows from that, is only a rough guide.", "The remaining notes are on the crystal's structure and ground state.", "The crystal's relaxation moved far from the starting structure."]}, "run_times": {"this_property": ["r²SCAN relaxation in a fixed cell for the elastic constants, 9 runs (11 atoms, 120 k-points): from 8 s (1 step) to 27 s (6 steps) on 16 vCPUs (AMD EPYC), summing to 2.4 min."]}}